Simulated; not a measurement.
{"formula": "Ba2Ti3Se8", "space_group": "C2/m", "property": "relaxed structure and formation energy", "method": {"name": "r²SCAN+rVV10", "program": "dft"}, "notes": ["A learned potential took the relaxation's first steps, and DFT finished it. No distortion of lower symmetry was looked for, except any that an order of spins or orbitals brings, so the crystal may be unstable against one.", "The hull is built from a list of measured and predicted phases of these elements, in the same method. Most of those were relaxed by a learned potential and then loosely by DFT, which in a few left the potential's cell as it was.", "In our tests the cohesive energies of 22 transition metals missed by 0.4 eV per atom on average, and a compound carries its elements' errors in proportion.", "A label such as Ti1 counts that element's sites, in the structure's order.", "The formation energy is relative to bcc Ba, ω-Ti (lower in r²SCAN+rVV10 than its usual form) and trigonal Se.", "Our list of phases has no other structure of this formula, so none was compared."], "caution": "Some of these results are doubtful; see the notes after them.", "structure": {"cell": {"a": 15.352, "b": 7.495, "c": 6.617, "beta": 107.14}, "sites": [["Ba", "4i", 0.2556, 0, 0.8189], ["Ti", "2a", 0, 0, 0], ["Ti", "4h", 0, 0.2608, 0.5], ["Se", "4i", 0.0963, 0, 0.3882], ["Se", "4i", 0.3932, 0, 0.539], ["Se", "8j", 0.0934, 0.2412, 0.8905]], "relaxed_in": "r²SCAN+rVV10", "before_relaxation": {"source": "a calculated one from the Alexandria database", "space_group": "C2/m", "cell": {"a": 15.515, "b": 7.582, "c": 6.691, "beta": 107.18}, "sites": [["Ba", "4i", 0.2555, 0, 0.8181], ["Ti", "2a", 0, 0, 0], ["Ti", "4h", 0, 0.2611, 0.5], ["Se", "4i", 0.095, 0, 0.3876], ["Se", "4i", 0.3942, 0, 0.5388], ["Se", "8j", 0.0933, 0.24, 0.8896]]}}, "values": {"formation_energy_eV_per_atom": -1.557, "energy_above_hull_meV_per_atom": 106, "cohesive_energy_eV_per_atom": 4.7, "band_gap_eV": 0.56, "gap_is_direct": true, "least_direct_gap_eV": 0.56, "density_g_per_cm3": 4.79, "volume_Å3_per_atom": 27.98, "magnetic_order": "none", "dimensions_of_bonding": 3, "is_polar": false, "nearest_neighbours_Å": {"Ti–Se": 2.49, "Ba–Se": 3.16}, "neighbours": {"Ba": "6 Se (1 at 3.16, 3 at 3.19 and 2 at 3.22 Å) [BaSe₆ trigonal prism]", "Ti1": "6 Se (4 at 2.54 and 2 at 2.56 Å) [TiSe₆ octahedron, angles 85 to 95°]", "Ti2": "6 Se (2 at 2.49, 2 at 2.56 and 2 at 2.68 Å) [TiSe₆ octahedron, angles 83 to 97°]", "Se1": "3 Ti (1 at 2.56 and 2 at 2.68 Å) and 1 Ba at 3.16 Å", "Se2": "2 Ti at 2.49 Å (92° apart) and 1 Ba at 3.19 Å", "Se3": "2 Ti at 2.54 and 2.56 Å (98° apart) and 2 Ba at 3.19 and 3.22 Å"}, "shortest_distances_of_other_pairs_Å": {"Ti–Ti": 3.59}, "lowest_mixture_of_other_formulas": [{"formula": "Ba2TiSe4", "space_group": "P2_1/m", "share_of_atoms": 0.538, "formation_energy_eV_per_atom": -1.971, "structure_is_from": "Alexandria"}, {"formula": "TiSe2", "space_group": "P-3m1", "share_of_atoms": 0.462, "formation_energy_eV_per_atom": -1.304, "structure_is_from": "the Materials Project"}], "energy_above_that_mixture_meV_per_atom": 106}, "notes_on_the_results": {"notes": ["With a gap as narrow as this crystal's, r²SCAN+rVV10 can put the wrong valley lowest, as it does in Ge.", "Through its 6 Se, Ba shares edges with 2 Ba and 3 Ti, and corners with 7 Ti. Through its 6 Se, Ti1 shares edges with 2 Ba and 4 Ti, and corners with 6 Ba. Through its 6 Se, Ti2 shares edges with 2 Ba and 4 Ti, and corners with 4 Ba.", "No moments survive from a start with parallel spins.", "The band gap is direct, at Γ.", "At its size, the gap in r²SCAN+rVV10 is typically 20 to 40% too narrow, by our tests, and can be under half the real one."], "on_the_method": {"known_error": "On compounds with a large volume per atom in our tests, it missed measured formation enthalpies by 0.06 eV per atom and volumes by 1.7% on average. Its competing phases and elements may have used any of our builds. Put on one zero, their energies agreed within 0.13 meV per atom in nine of ten, but about one magnetic run in fifty ended in another state."}}, "run_times": {"relaxation_and_ground_state": ["The learned potential PET-MAD, first guess at the structure, which DFT may not use (13 atoms): 17 s on 4 vCPUs (AMD EPYC).", "r²SCAN+rVV10 single point (13 atoms, 30 k-points, spin-polarised): 25 s on 4 vCPUs (AMD EPYC).", "r²SCAN+rVV10 single point, 2 runs (13 atoms): 9 s (128 k-points) and 9 s (120 k-points) on 16 vCPUs.", "r²SCAN+rVV10 relaxation (13 atoms, 60 k-points, 6 steps): 13 s on 16 vCPUs (AMD EPYC).", "r²SCAN+rVV10 single point with band energies, 4 runs (13 atoms, 75 k-points): from 7 s (bands at 10 k-points) to 17 s (bands at 116 k-points) on 16 vCPUs (AMD EPYC), summing to 43 s.", "Together these used 23 vCPU-minutes."]}}